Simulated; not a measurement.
{"formula": "Y2MgCu", "space_group": "Cmcm", "property": "optical response and colour of a metal", "method": {"name": "r²SCAN", "program": "dft", "known_error": "In our tests on 21 metals, its reflectance near 633 nm missed the measured one by 4 percentage points in the median, but by 19 to 28 in copper, TiN and AuAl₂, and in an earlier test by 38 in VN."}, "notes": ["The spectrum is that of independent particles, without local fields or spin–orbit coupling. The free electrons' damping isn't calculated, but taken as 0.1 eV. The transitions between bands are smeared by 0.1 eV, and their lifetimes, which would smooth peaks and dips, are left out.", "A reflectance is a flat surface's at normal incidence, and the colour is that of its mirror reflection in daylight. They and ε are means over polarisations. The film is free-standing and has that mean ε, and the sunlight is AM1.5G. The sphere is far smaller than the wavelength, and a value for a range is a mean over photon energy. The dip is the lowest clear local minimum from 390 to 750 nm, and its place is only rough.", "r²SCAN puts the filled d bands of Cu too high, so any transitions from them begin too low, in a true metal by some tenths of an eV.", "The lowest plasmon is taken as the first energy at which ε₁ rises through zero with an ε₂ under 2, or under 5 if that zero is sharp. The strongest peak of energy loss can lie far higher. Over 8 eV ε₁ often grazes zero, so the plasmon can be many eV wide, and another zero could have counted. Its energy hasn't been tested against measurement."], "caution": "The crystal's structure or ground state is in some doubt; see the notes after the results.", "values": {"unscreened_plasma_energy_of_free_electrons_eV": 3.12, "least_unscreened_plasma_energy_over_polarisations_eV": 2.46, "polarisation_of_plasmon_and_onset": "along a", "lowest_plasmon_eV": 11.7, "interband_onset_eV": null, "reflectance_percent": {"450 nm": 54, "550 nm": 51, "633 nm": 53, "650 nm": 54}, "permittivity_at_633_nm": {"ε1": -2.8, "ε2": 16}, "dip_in_reflectance": {"wavelength_nm": 500, "reflectance_percent": 50}, "interband_ε2": {"0.5 eV": 73, "0.75 eV": 48, "1 eV": 34, "1.25 eV": 20, "1.5 eV": 17, "2 eV": 15, "3 eV": 9.7, "5 eV": 5.4}, "plasmonic_quality_−ε1/ε2_at_633_nm": 0.18, "colour_CIELAB": {"L*": 77, "a*": 2, "b*": -2, "C*": 3}, "sunlight_absorbed_by_an_opaque_piece_percent": 42, "daylight_through_a_10_nm_film_percent": 30, "width_of_hyperbolic_range_eV": 0.0, "absorption_of_a_small_sphere_in_water_um2_per_um3": {"400 to 700 nm": 20, "700 to 1350 nm": 7.0}, "mean_interband_ε2_from_800_to_2500_nm": 35}, "structure": {"cell": {"a": 3.549, "b": 12.238, "c": 9.044}, "sites": [["Y", "8f", 0, 0.1339, 0.0608], ["Mg", "4c", 0, 0.43, 0.25], ["Cu", "4c", 0, 0.7603, 0.25]], "relaxed_in": "r²SCAN", "starting_structure": "a calculated one from the Alexandria database"}, "ground_state": {"method": "r²SCAN", "program": "dft", "energy_above_hull_meV_per_atom": 80, "magnetic_order": "none"}, "notes_on_the_results": {"notes": ["The free electrons' plasma energy is 3.12 eV (3.8 along a, 2.5 along b and 2.9 along c). The plasmon is given for light polarised along a, where the crystal conducts best. With the transitions between bands, the lowest plasmon lies at 11.70 eV, where that polarisation's ε₁ rises through zero and ε₂, with the free electrons' part, is 0.40.", "For light polarised along a, the ε₂ of the transitions between bands is already over 1 at 0.3 eV, the lowest energy that is looked at, so no onset is given. A clear window, in which it stays under 1 just above the plasmon, is looked for only where the plasmon lies under 5 eV.", "At 633 nm, depending on the polarisation, it reflects 52% along a, 57% along b and 51% along c, a contrast of 6 points.", "The absorption of a small sphere of it in water has no strong, clear peak between 0.5 and 5 eV, but rises to 86 μm² per μm³ by 5 eV. The sphere's plasmon needs ε₁ near −3.5 and a small ε₂.", "From 0.3 eV, the lowest energy that is looked at, to 0.57 eV, ε₁ is negative for one polarisation and positive for another, and that is the widest of several such stretches. But to count as hyperbolic it has to be larger in size than ε₂ in both, and no such range is 0.05 eV wide. Within that stretch it comes nearest at 0.37 eV, where ε is −87 + 103i along a, 33 + 85i along b and −27 + 125i along c.", "The remaining notes are on the crystal's structure and ground state.", "Another structure of this formula, one from Alexandria in space group P4/mmm, lies 56 meV per atom below the crystal."]}, "run_times": {"this_property": ["r²SCAN single point with independent-particle optics (8 atoms, 288 k-points, 144-point k-mesh for the optics, 129 bands, k·p interpolation between the k-points): 2.4 min on 4 vCPUs (Intel Xeon)."]}}